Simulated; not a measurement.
{"formula": "Ca2TeO5", "space_group": "C2/c", "property": "lattice thermal conductivity", "of": {"temperature_K": 600}, "method": {"name": "the phonons' Boltzmann equation with three-phonon, four-phonon and isotope scattering, and wave-like tunnelling between branches, on forces from r²SCAN", "program": "The DFT code, phono3py 4.13 and FourPhonon 1.3, with our own scripts for the force constants", "known_error": "In our test of r²SCAN near 300 K on 7 crystals with such strongly damped phonons, it was typically a factor of 1.4 from the measured value, and mostly too low."}, "notes": ["The crystal is taken as perfectly ordered, and any mixing of its elements on one kind of site, as in a solid solution, would usually lower the conductivity, and greatly if their masses differ widely.", "The conductivity is a mean over directions, for the perfect lattice as it is at 0 K, whether or not that survives to this temperature.", "The force constants were fitted to the forces in 86 randomly displaced supercells, with Born charges found by perturbation theory with r²SCAN.", "The strongest bonds set the cubic forces' share, which says little of a loosely held atom.", "The carriers' medians are weighted by the heat that each mode carries, and that of the free path needn't be the product of the other two. These medians follow whichever modes still carry the heat, so more scattering can raise them.", "Branches are counted from the lowest at each wavevector.", "The phonons' mesh has 450 wavevectors, and a listed mode's share of the heat is that of all its equivalent wavevectors together. The modes nearest Γ also stand for the longer waves that the mesh misses, so their shares, and those of the lowest frequencies, depend on the mesh.", "Tunnelling between branches is in the conductivity, and is left out of the shares of the heat and of the medians.", "An element's sites are numbered in the order in which the structure lists them.", "Wavevectors q are in the reciprocal axes of the conventional cell.", "The values leave out spin–orbit coupling.", "The remaining notes are on the crystal's structure and ground state.", "The gap in r²SCAN is typically 20 to 30% too narrow, by our tests."], "caution": "Some of these results are doubtful; see the notes after them.", "structure": {"cell": {"a": 11.067, "b": 5.427, "c": 7.504, "beta": 109.69}, "sites": [["Ca", "8f", 0.173, 0.4729, 0.3352], ["Te", "4a", 0, 0, 0], ["O", "4e", 0, 0.1249, 0.25], ["O", "8f", 0.1311, 0.2331, 0.0279], ["O", "8f", 0.1338, 0.2392, 0.6007]], "relaxed_in": "r²SCAN", "starting_structure": "a calculated one from the Alexandria database"}, "values": {"conductivity_W_per_m_K": 2.7, "conductivity_by_axis_W_per_m_K": {"a": 2.5, "b": 2.4, "c": 3.3}, "isotopically_pure_conductivity_W_per_m_K": 2.7, "conductivity_in_100_nm_grains_W_per_m_K": 2.4, "conductivity_by_axis_within_one_100_nm_grain_W_per_m_K": {"a": 2.2, "b": 2.1, "c": 3.0}, "frequency_below_which_heat_is_carried_in_100_nm_grains_cm-1": {"50%": 87, "90%": 367}, "percent_of_heat_by_the_lowest_three_branches_in_100_nm_grains": 66, "lattice_thermal_diffusivity_mm2_per_s": 0.94, "isochoric_heat_capacity_MJ_per_m3_K": 2.89, "heat_carriers": {"median_free_path_nm": 11, "median_speed_km_per_s": 3.7, "median_lifetime_ps": 2.4, "percent_of_heat_capacity_that_carries_half_the_heat": 0.78}, "frequency_below_which_heat_is_carried_cm-1": {"50%": 79, "90%": 339}, "percent_of_heat_by_frequency_cm-1": {"0 to 50": 26, "50 to 100": 40, "100 to 150": 13, "150 to 200": 5, "200 to 250": 3, "250 to 300": 2, "300 to 350": 2, "350 to 400": 2, "400 to 450": 2, "450 to 500": 1, "over 500": 5}, "percent_of_heat_by_branch": {"1": 23, "2": 24, "3": 24, "4": 3, "5": 3, "6": 1, "7 to 48": 22}, "modes_that_carry_the_most_heat": [{"branch": 3, "at": "q = (0, 0, 1/5)", "equivalent_wavevectors": 2, "frequency_cm-1": 69, "speed_km_per_s": 7.2, "lifetime_ps": 6.3, "percent_of_heat": 2.9}, {"branch": 3, "at": "q = (1/5, 0, −1/5)", "equivalent_wavevectors": 2, "frequency_cm-1": 67, "speed_km_per_s": 7.0, "lifetime_ps": 6.0, "percent_of_heat": 2.7}, {"branch": 1, "at": "q = (0, 0, 1/5)", "equivalent_wavevectors": 2, "frequency_cm-1": 34, "speed_km_per_s": 4.1, "lifetime_ps": 17, "percent_of_heat": 2.7}, {"branch": 3, "at": "q = (0, 1/9, 0)", "equivalent_wavevectors": 2, "frequency_cm-1": 48, "speed_km_per_s": 6.9, "lifetime_ps": 7.9, "percent_of_heat": 2.6}, {"branch": 3, "at": "q = (1/5, 0, 0)", "equivalent_wavevectors": 2, "frequency_cm-1": 45, "speed_km_per_s": 6.9, "lifetime_ps": 7.9, "percent_of_heat": 2.3}, {"branch": 3, "at": "q = (1/5, 1/9, 0)", "equivalent_wavevectors": 4, "frequency_cm-1": 58, "speed_km_per_s": 6.0, "lifetime_ps": 4.5, "percent_of_heat": 1.9}, {"branch": 2, "at": "q = (1/5, 1/9, 0)", "equivalent_wavevectors": 4, "frequency_cm-1": 40, "speed_km_per_s": 4.2, "lifetime_ps": 8.9, "percent_of_heat": 1.9}, {"branch": 1, "at": "q = (0, 1/9, 1/5)", "equivalent_wavevectors": 4, "frequency_cm-1": 39, "speed_km_per_s": 3.9, "lifetime_ps": 8.8, "percent_of_heat": 1.8}], "heat_capacity_weighted_anharmonic_linewidth_percent_of_frequency": 5.3, "cubic_forces_at_classical_thermal_displacements_percent_of_harmonic": 19, "four_phonon_percent_of_heat_carrying_phonons_scattering": 12, "tunnelling_percent_of_conductivity": 25}, "ground_state": {"method": "r²SCAN", "program": "dft", "energy_above_hull_meV_per_atom": 8, "magnetic_order": "none"}, "notes_on_the_results": {"notes": ["The conductivity would be 11% higher without four-phonon scattering, and unchanged in the relaxation-time approximation.", "Our own correction for the longest sound waves, which phono3py's mesh samples poorly, gives 11% of the conductivity.", "The grains' walls are taken to scatter every phonon. The conductivity in grains includes 0.67 W/(m K) of tunnelling, which was calculated again with the walls' scattering added to the modes' widths. The values by axis within one grain include tunnelling.", "Tunnelling isn't calculated again for the mean values without four-phonon scattering and with one isotope of each element, but is held at 0.67 W/(m K).", "By the fitted force constants, the lowest optical mode at Γ is 130 cm⁻¹, moving the atoms mostly along a, with 45% of its kinetic energy on Te, 31% on O (17% on O3 and 14% on O2) and 24% on Ca; and the lowest mode of the waves that double the cell, at the zone-boundary point q = (1, 0, 0), is 57 cm⁻¹, with 60% of its kinetic energy on O (30% on O2 and 30% on O3) and 40% on Ca. A mode can be low because its atoms are heavy, so these shares needn't show which atom is held most loosely.", "At 600 K its phonons are strongly damped. Heat then also shifts their frequencies, which is left out, and can change the value by a third or more.", "A separate calculation of its harmonic spectrum, by frozen waves, found no imaginary mode at its own wavevectors.", "The remaining notes are on the crystal's structure and ground state.", "Another structure of this formula, one built by analogy with a form of Ca₂UO₅, in space group P2_1/c, lies 6 meV per atom below the crystal."]}, "run_times": {"this_property": ["Drawing of randomly displaced supercells: 2 s on 4 vCPUs (AMD EPYC).", "r²SCAN single point, 36 runs: from 16 s (48 atoms, 4 k-points) to 27 s (48 atoms, 2×2×2 k-mesh) on 4 vCPUs (AMD EPYC), summing to 13 min.", "r²SCAN single point, 54 runs: from 8 s (80 atoms, 4 k-points) to 26 s (80 atoms, 2×2×2 k-mesh) on 16 vCPUs, summing to 13 min.", "r²SCAN DFPT permittivity and Born charges with their ground state (16 atoms, 50 k-points, further k-points of its own for the field's response): 18 s on 16 vCPUs (AMD EPYC).", "phono3py and FourPhonon, phonon Boltzmann transport with three-phonon scattering and randomly sampled four-phonon processes, after a fit of force constants to given forces (16 atoms, 450 three-phonon q-points): 7.7 min on 16 vCPUs (AMD EPYC).", "Together these used 6.5 vCPU-hours."]}}